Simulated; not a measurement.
{"property": "hyperfine couplings of a paramagnetic defect, as ESR and ENDOR would see them", "host": "wurtzite GaN", "formula": "GaN", "defect": "Fe on a site of Ga next to a vacancy of Ga", "symbol": "Fe_Ga–v_Ga", "charge": -3, "spin_S": "5/2", "method": "Every coupling is calculated by DFT, and not measured, in the plane-wave PAW program VASP 6.6.1 (a patched build), with the tensors as in Szász, Hornos, Marsman and Gali (Phys. Rev. B 88, 075202). Each is under its method's name: the screened hybrid HSE06; DD-PBE0, an unscreened hybrid with a share of 1/ε∞ = 0.184 of exact exchange (with ε∞ from r²SCAN in our DFT code); the meta-GGA r²SCAN; or the GGA PBEsol. With less exact exchange a trapped carrier tends to spread further. The cell has 156 sites, on r²SCAN's lattice from our DFT code, with the Γ point alone, a cutoff of 405 eV and the PAW files Fe_pv, Ga_d_GW and N. The starting structure and the spin came from an earlier search over sites, shapes and spins, in r²SCAN and HSE06 in our DFT code. HSE06 relaxed it at that spin, aiming at forces under 0.05 eV/Å. Each method was then made self-consistent at that one structure and spin, from HSE06's orbitals. To show the one k-point's error, which is probably smaller in the hybrids, PBEsol was also run on a 2×2×2 Monkhorst–Pack mesh. The contact term includes VASP's perturbative term for the core's polarisation at Fe and N, which VASP finds with a GGA's potential in every method. It leaves out the frozen core's polarisation at Ga. No zero-field splitting is given, since this method can't give one for spins on heavier atoms or on separate anions. The calculation is scalar-relativistic, with no spin–orbit coupling, and so has no g shift and no orbital term. It has no vibrations either. Nuclear spins, moments and abundances are from EasySpin's table, after Stone (IAEA INDC(NDS)-0658 and 0650).", "lab_check": "For transition-metal guests' own nuclei, the method missed its check against 28 measured couplings: HSE06's median error in a coupling's size was 39%, with 8 within 30%. DD-PBE0's was 39%, r²SCAN's 51% and PBEsol's 48%. Even the 16 d³ and d⁵ ions of V to Fe, which have little orbital moment, were all too small in size in HSE06, by 30 to 57%. The 5 d⁷ and d⁸ ions of Co, Ni and Cu, whose orbital term is left out, were all too large, by 15 to 216%. For nuclei other than transition-metal guests' own, the method passed its check against 73 measured couplings of 45 centres: HSE06's median error in a coupling's size was 7%, with 65 within 30%. DD-PBE0's was 7%, r²SCAN's 10% and PBEsol's 19%. HSE06's median error in 16 measured quadrupole couplings' sizes was 8%, and 58 of 71 centres had the point group of their source's model. Signs weren't checked, and many of the measured values were read from abstracts or from others' tables. Another 8 measured centres have no finished calculation.", "known_error": "In tests in HSE06 on a few centres, the largest coupling of the atom with the most spin changed by up to 7% in a cell twice as large (5 centres, in SiC, AlN, Si₃N₄ and HfO₂), by up to 3% with a higher cutoff and finer grids (9 centres), and by under 1% when relaxed further (10). In the first two of those tests, weaker couplings changed by up to 11% and 6%. All of those were at the Γ point. For five more centres in smaller cells of InGaZnO₄, In₂O₃ and ZnO, three of them at a mean-value point, the higher cutoff and finer grids changed none by over 4%. In narrower gaps the spin reaches further, and the errors are larger: for Se⁺ in Si, in PBEsol, 512 sites on a mesh changed the nearest Si's coupling by about 20%, and a weaker one by over a factor of two. Each PAW file was tested on a few small radicals or free ions, against all-electron X2C in PySCF in the same functional, with the coupling's operator by our own code. Each isotope below has VASP's error in a for the worst test with s-like spin, and for the worst with pure p or d spin, whose a comes from polarisation alone, where there was such a test. Those errors are percentages of the all-electron HSE06 value, and a positive one lies on the side away from zero. With p or d spin, much of r²SCAN's and PBEsol's difference from HSE06 in a is this error in the core's treatment, so b and the atoms' spins compare the functionals more fairly. The field gradients weren't tested in that way. Quadrupole couplings of B, Zn, Ga, Ge and In may be somewhat off. Searching 61 defects again, with three times the random moves, found a lower state at 7 of their 183 stable charges (4%).", "definitions": "Couplings are for H = S·A·I, with the state's whole spin S, and include the sign of the isotope's magnetic moment. The isotropic part a is the contact term. The axial part b is half of the dipolar principal value of largest size, so an axial tensor has a + 2b along its axis and a − b across it. At g = 2, 28.0 MHz splits a line by 1 mT. Vzz is the electric field gradient's principal value of largest size, and η is |Vxx − Vyy|/|Vzz|. In the methods other than HSE06, b and Vzz are from the principal values whose axes lie nearest to HSE06's. An atom's spin is the net spin, in electrons, of all the space that is nearer to it than to any other atom, so a vacancy's is shared among its neighbours. The parts by angular momentum are those within its PAW sphere, which misses much of a diffuse orbital and can take in some of a neighbour's. Places are in Å from the defect's middle. They and the axes are in the Cartesian frame of the primitive cell below. A small v is a vacancy.", "notes": ["Spin lies in the d shell of Fe. Except in high-spin d⁵ and octahedral d³, the missing orbital term can change its couplings by up to a factor of three, or even their sign."], "structure_in_HSE06": {"in_words": "One Fe lies on a 4-fold site of Ga, with 4 N at 1.83 to 2.03 Å. A 4-fold site of Ga is empty, 3.14 Å from the Fe.", "atoms_as_element_x_y_z_spin": ["Fe -1.57 0.00 0.00 4.07", "N -0.23 -1.03 -0.71 0.35", "N -1.62 1.88 -0.65 0.13", "N -1.62 0.00 1.99 0.13", "N -3.26 -0.93 -0.64 0.13", "N 3.33 -1.01 -0.69 0.00", "N 1.57 2.04 -0.70 0.00", "N 1.57 0.00 2.18 0.00"]}, "spin_on_all_atoms_by_element": {"HSE06": {"Fe": 4.07, "Ga": 0.11, "N": 0.82}, "DD-PBE0": {"Fe": 4.0, "Ga": 0.12, "N": 0.88}, "r²SCAN": {"Fe": 3.93, "Ga": 0.13, "N": 0.94}, "PBEsol": {"Fe": 3.76, "Ga": 0.18, "N": 1.05}, "PBEsol on the mesh": {"Fe": 3.76, "Ga": 0.19, "N": 1.05}}, "isotopes": {"⁵⁷Fe": {"I": "1/2", "γ/2π_MHz/T": 1.379, "natural_abundance_percent": 2.119, "tests_on_radicals": {"with pure d spin": {"all_electron_a_in_HSE06_MHz": -40.0, "VASP's_error_percent": {"HSE06": -3, "r²SCAN": 23, "PBEsol": 2}}}}, "⁶⁹Ga": {"I": "3/2", "γ/2π_MHz/T": 10.248, "Q_barn": 0.171, "natural_abundance_percent": 60.108, "tests_on_radicals": {"with s-like spin": {"all_electron_a_in_HSE06_MHz": 1783, "VASP's_error_percent": {"HSE06": -1, "r²SCAN": -3, "PBEsol": 0}}, "with pure p spin": {"all_electron_a_in_HSE06_MHz": -310, "VASP's_error_percent": {"HSE06": 22, "r²SCAN": 31, "PBEsol": 5}}, "VASP's_error_in_b_in_HSE06_percent": -2}}, "¹⁴N": {"I": "1", "γ/2π_MHz/T": 3.078, "Q_barn": 0.02044, "natural_abundance_percent": 99.632, "tests_on_radicals": {"with s-like spin": {"all_electron_a_in_HSE06_MHz": 127, "VASP's_error_percent": {"HSE06": 2, "r²SCAN": 13, "PBEsol": 5}}, "with pure p spin": {"all_electron_a_in_HSE06_MHz": 26.2, "VASP's_error_percent": {"HSE06": 6, "r²SCAN": 67, "PBEsol": 22}}, "VASP's_error_in_b_in_HSE06_percent": 3}}}, "about_the_shells": "No symmetry was imposed on the runs. The approximate point group has those of the crystal's operations that keep the nearby atoms within 0.07 Å (0.2 Å in a flexible network, if its bonds match), and the main spins and their couplings within 15%, in HSE06 or on a mesh if one was run. Spins and tensors are averaged over it, since the supercell and its k-point often have less symmetry than the defect. Where they split like nuclei by more than that, the group found is too low. A shell is the nuclei of one element that lie about as far from the defect's middle and whose principal values match within about 5% of the largest, by symmetry or by chance. Its values are their mean, and its place, neighbours and axis are those of one of them. Only the defect's own atoms, those with the most spin and the most strongly coupled are given, and none that lies nearly as close to the defect's image in the next cell. The values are for one frozen structure, whose spin can be gathered on fewer atoms than ESR finds. A real centre that hops or tunnels between like distortions shows their average, and one on another of the host's sites may differ.", "approximate_point_group": "C1", "shells": [{"nucleus": "⁵⁷Fe", "count": 1, "role": "the defect's own and the one with the most spin in HSE06", "place_Å": "-1.57 0.00 0.00", "neighbours": "4 N at 1.83 to 2.03 Å", "spin_on_each_atom": {"HSE06": 4.066, "DD-PBE0": 3.999, "r²SCAN": 3.93, "PBEsol": 3.76, "PBEsol on the mesh": 3.76}, "spin_in_its_sphere_in_HSE06": {"s": 0.022, "p": 0.085, "d": 3.867}, "isotropic_a_MHz": {"HSE06": -12.7, "DD-PBE0": -11.9, "r²SCAN": -8.38, "PBEsol": -8.7, "PBEsol on the mesh": -8.72}, "core's_part_of_a_in_HSE06_MHz": -26.7, "axial_b_MHz": {"HSE06": 0.55, "DD-PBE0": 0.58, "r²SCAN": 0.51, "PBEsol": 0.6, "PBEsol on the mesh": 0.6}, "principal_values_in_HSE06_MHz": [-13.6, -13.0, -11.6], "axis_of_b_in_HSE06": "-0.01 -0.54 0.84"}, {"nucleus": "⁶⁹Ga", "count": 1, "place_Å": "-0.01 -2.73 0.00", "from_the_nearest_atom_with_the_most_spin_Å": 3.14, "neighbours": "4 N at 1.85 to 1.99 Å", "spin_on_each_atom": {"HSE06": 0.021, "DD-PBE0": 0.023, "r²SCAN": 0.024, "PBEsol": 0.03, "PBEsol on the mesh": 0.03}, "spin_in_its_sphere_in_HSE06": {"s": 0.005, "p": 0.01, "d": 0.009}, "isotropic_a_MHz": {"HSE06": 19.1, "DD-PBE0": 21.0, "r²SCAN": 22.8, "PBEsol": 28.1, "PBEsol on the mesh": 29.0}, "axial_b_MHz": {"HSE06": 1.57, "DD-PBE0": 1.65, "r²SCAN": 1.66, "PBEsol": 1.88, "PBEsol on the mesh": 1.85}, "principal_values_in_HSE06_MHz": [22.3, 17.9, 17.2], "axis_of_b_in_HSE06": "-0.12 0.89 -0.45", "quadrupole_coupling_eQVzz/h_MHz": {"HSE06": -26.9, "DD-PBE0": -26.3, "r²SCAN": -25.6, "PBEsol": -24.2, "PBEsol on the mesh": -24.2}, "η_in_HSE06": 0.29}, {"nucleus": "⁶⁹Ga", "count": 1, "place_Å": "-0.01 -0.91 -2.56", "from_the_nearest_atom_with_the_most_spin_Å": 3.13, "neighbours": "4 N at 1.86 to 1.98 Å", "spin_on_each_atom": {"HSE06": 0.021, "DD-PBE0": 0.023, "r²SCAN": 0.023, "PBEsol": 0.03, "PBEsol on the mesh": 0.03}, "spin_in_its_sphere_in_HSE06": {"s": 0.005, "p": 0.009, "d": 0.008}, "isotropic_a_MHz": {"HSE06": 17.7, "DD-PBE0": 19.4, "r²SCAN": 21.1, "PBEsol": 26.4, "PBEsol on the mesh": 27.3}, "axial_b_MHz": {"HSE06": 1.62, "DD-PBE0": 1.7, "r²SCAN": 1.71, "PBEsol": 1.95, "PBEsol on the mesh": 1.93}, "principal_values_in_HSE06_MHz": [20.9, 16.4, 15.7], "axis_of_b_in_HSE06": "-0.17 -0.11 0.98", "quadrupole_coupling_eQVzz/h_MHz": {"HSE06": -26.2, "DD-PBE0": -25.7, "r²SCAN": -24.9, "PBEsol": -23.7, "PBEsol on the mesh": -23.6}, "η_in_HSE06": 0.27}, {"nucleus": "¹⁴N", "count": 1, "place_Å": "-0.23 -1.03 -0.71", "from_the_nearest_atom_with_the_most_spin_Å": 1.83, "neighbours": "1 Fe at 1.83 Å and 2 Ga at 1.85 to 1.86 Å", "spin_on_each_atom": {"HSE06": 0.349, "DD-PBE0": 0.365, "r²SCAN": 0.371, "PBEsol": 0.399, "PBEsol on the mesh": 0.397}, "spin_in_its_sphere_in_HSE06": {"s": 0.015, "p": 0.219}, "isotropic_a_MHz": {"HSE06": 6.91, "DD-PBE0": 6.67, "r²SCAN": 8.81, "PBEsol": 5.83, "PBEsol on the mesh": 5.88}, "core's_part_of_a_in_HSE06_MHz": -3.36, "axial_b_MHz": {"HSE06": 1.42, "DD-PBE0": 1.46, "r²SCAN": 1.38, "PBEsol": 1.39, "PBEsol on the mesh": 1.41}, "principal_values_in_HSE06_MHz": [9.75, 6.76, 4.22], "quadrupole_coupling_eQVzz/h_MHz": {"HSE06": 1.25, "DD-PBE0": 1.22, "r²SCAN": 1.24, "PBEsol": 1.15, "PBEsol on the mesh": 1.15}, "η_in_HSE06": 0.74}, {"nucleus": "⁶⁹Ga", "count": 1, "place_Å": "-3.19 2.75 -0.01", "from_the_nearest_atom_with_the_most_spin_Å": 3.2, "neighbours": "4 N at 1.92 to 1.96 Å", "spin_on_each_atom": {"HSE06": 0.009, "DD-PBE0": 0.01, "r²SCAN": 0.011, "PBEsol": 0.014, "PBEsol on the mesh": 0.015}, "spin_in_its_sphere_in_HSE06": {"s": 0.002, "p": 0.004, "d": 0.003}, "isotropic_a_MHz": {"HSE06": 7.55, "DD-PBE0": 8.42, "r²SCAN": 9.17, "PBEsol": 12.2, "PBEsol on the mesh": 13.6}, "axial_b_MHz": {"HSE06": 0.76, "DD-PBE0": 0.8, "r²SCAN": 0.8, "PBEsol": 0.91, "PBEsol on the mesh": 0.89}, "principal_values_in_HSE06_MHz": [9.07, 7.21, 6.36], "axis_of_b_in_HSE06": "0.80 -0.51 -0.32", "quadrupole_coupling_eQVzz/h_MHz": {"HSE06": -9.31, "DD-PBE0": -9.16, "r²SCAN": -8.85, "PBEsol": -8.44, "PBEsol on the mesh": -8.42}, "η_in_HSE06": 0.38}, {"nucleus": "¹⁴N", "count": 1, "place_Å": "-3.26 -0.93 -0.64", "from_the_nearest_atom_with_the_most_spin_Å": 2.03, "neighbours": "3 Ga at 1.91 to 1.94 Å and 1 Fe at 2.03 Å", "spin_on_each_atom": {"HSE06": 0.126, "DD-PBE0": 0.133, "r²SCAN": 0.143, "PBEsol": 0.154, "PBEsol on the mesh": 0.152}, "spin_in_its_sphere_in_HSE06": {"s": 0.011, "p": 0.076}, "isotropic_a_MHz": {"HSE06": 6.2, "DD-PBE0": 6.21, "r²SCAN": 7.43, "PBEsol": 6.31, "PBEsol on the mesh": 6.17}, "core's_part_of_a_in_HSE06_MHz": -1.11, "axial_b_MHz": {"HSE06": 1.03, "DD-PBE0": 1.04, "r²SCAN": 1.07, "PBEsol": 1.02, "PBEsol on the mesh": 1.03}, "principal_values_in_HSE06_MHz": [8.25, 5.31, 5.04], "axis_of_b_in_HSE06": "0.87 0.41 0.28", "quadrupole_coupling_eQVzz/h_MHz": {"HSE06": -1.0, "DD-PBE0": -0.98, "r²SCAN": -0.95, "PBEsol": -0.88, "PBEsol on the mesh": -0.89}, "η_in_HSE06": 0.27}, {"nucleus": "⁶⁹Ga", "count": 1, "place_Å": "-3.20 -0.92 2.59", "from_the_nearest_atom_with_the_most_spin_Å": 3.2, "neighbours": "4 N at 1.92 to 1.96 Å", "spin_on_each_atom": {"HSE06": 0.008, "DD-PBE0": 0.009, "r²SCAN": 0.01, "PBEsol": 0.013, "PBEsol on the mesh": 0.013}, "spin_in_its_sphere_in_HSE06": {"s": 0.002, "p": 0.005, "d": 0.003}, "isotropic_a_MHz": {"HSE06": 6.11, "DD-PBE0": 6.84, "r²SCAN": 7.68, "PBEsol": 9.93, "PBEsol on the mesh": 10.2}, "axial_b_MHz": {"HSE06": 0.86, "DD-PBE0": 0.91, "r²SCAN": 0.93, "PBEsol": 1.09, "PBEsol on the mesh": 1.09}, "principal_values_in_HSE06_MHz": [7.83, 5.64, 4.87], "axis_of_b_in_HSE06": "0.80 0.46 -0.39", "quadrupole_coupling_eQVzz/h_MHz": {"HSE06": -8.46, "DD-PBE0": -8.31, "r²SCAN": -8.0, "PBEsol": -7.55, "PBEsol on the mesh": -7.5}, "η_in_HSE06": 0.38}, {"nucleus": "⁶⁹Ga", "count": 1, "place_Å": "-1.60 1.83 2.59", "from_the_nearest_atom_with_the_most_spin_Å": 3.18, "neighbours": "4 N at 1.93 to 1.96 Å", "spin_on_each_atom": {"HSE06": 0.008, "DD-PBE0": 0.009, "r²SCAN": 0.01, "PBEsol": 0.013, "PBEsol on the mesh": 0.013}, "spin_in_its_sphere_in_HSE06": {"s": 0.002, "p": 0.004, "d": 0.003}, "isotropic_a_MHz": {"HSE06": 5.74, "DD-PBE0": 6.37, "r²SCAN": 7.09, "PBEsol": 9.18, "PBEsol on the mesh": 9.8}, "axial_b_MHz": {"HSE06": 0.85, "DD-PBE0": 0.89, "r²SCAN": 0.91, "PBEsol": 1.04, "PBEsol on the mesh": 1.04}, "principal_values_in_HSE06_MHz": [7.44, 5.28, 4.51], "axis_of_b_in_HSE06": "0.01 0.92 0.39", "quadrupole_coupling_eQVzz/h_MHz": {"HSE06": -8.04, "DD-PBE0": -7.93, "r²SCAN": -7.73, "PBEsol": -7.41, "PBEsol on the mesh": -7.5}, "η_in_HSE06": 0.6}], "agreement_between_methods": {"about": "Each is against HSE06. The overlap is 1 − Σ|s − s′|/Σ(|s| + |s′|) over all atoms, and is 1 where their spins are the same. The counts and the mean are over the shells above that have a principal value of 5 MHz or more in HSE06, and the mean is of the changes' sizes, in the principal value whose axis lies nearest to that of HSE06's largest.", "DD-PBE0": {"overlap_of_the_atoms'_spins": 0.99, "shells_with_the_same_sign_of_a": "8 of 8", "same_strongest_shell": true, "mean_change_in_the_largest_principal_value_percent": 7}, "r²SCAN": {"overlap_of_the_atoms'_spins": 0.97, "shells_with_the_same_sign_of_a": "8 of 8", "same_strongest_shell": true, "mean_change_in_the_largest_principal_value_percent": 20}, "PBEsol": {"overlap_of_the_atoms'_spins": 0.94, "shells_with_the_same_sign_of_a": "8 of 8", "same_strongest_shell": true, "mean_change_in_the_largest_principal_value_percent": 36}}, "host_crystal": {"space_group": "P6_3mc", "primitive_cell_Å": ["3.1839 0.0000 0.0000", "-1.5920 2.7574 0.0000", "0.0000 0.0000 5.1846"], "supercell_matrix": [[3, -1, 1], [-2, -3, 2], [1, -2, -2]], "nearest_image_Å": 12.6}, "run_times": ["a rough start in PBEsol or PBEsol+U, an HSE06 relaxation, and the couplings in HSE06 and then in the three other methods, and in PBEsol on a mesh, in VASP (155 atoms): 11,206 s on 32 vCPUs (AMD EPYC)."]}